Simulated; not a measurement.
{"formula": "NiTi4S8", "space_group": "C2/m", "property": "surface energy and work function", "of": {"face": "(2 0 -1)", "termination": "half a plane of Ni, with 4 S at 1.42 Å beneath it as cut"}, "method": {"name": "r²SCAN on a slab", "program": "dft", "known_error": "In our r²SCAN tests on four faces of Fe and Ni, work functions were 0.25 to 1.0 eV too low, and Fe's mean surface energy matched measurement; other magnets' are untested."}, "notes": ["The slab was started in the crystal's magnetic order, and no other was tried at the face.", "The surface stress is rough: in our test on one face of a metal, it went from 0.8 to 1.9 N/m with the mesh and the thickness.", "The moments are sizes, for each element's outermost atoms, however deep those lie. Each is within a sphere whose radius is about 0.4 of its atom's shortest bond, so a change in that bond at the face changes the value by that alone.", "The cut leaves half of one plane on each side, and a face that ends in a whole plane can have very different values.", "The cut breaks 7.5 Ni–S (2.40 to 2.41 Å) and 2.5 Ni–Ti (2.95 Å) bonds per nm², for the two new faces together.", "The slab is bare and stoichiometric. A learned potential (PET-OMat) chose its cut and starting positions, from which r²SCAN relaxed it. A reconstruction may have been missed, and no other thickness was tried.", "The remaining notes are on the crystal's structure and ground state.", "Without a U, r²SCAN can turn an insulating sulfide or selenide with moments into a metal, as r²SCAN did GaV₄S₈ in our tests, though most such metals had no gap in HSE06 either.", "r²SCAN can give a metal moments that are too large, or that the real one lacks, and can choose the wrong order."], "caution": "Some of these results are doubtful; see the notes after them.", "structure": {"cell": {"a": 11.407, "b": 6.83, "c": 8.161, "beta": 133.81}, "sites": [["Ni", "2a", 0, 0, 0], ["Ti", "4h", 0, 0.2586, 0.5], ["Ti", "4i", 0.2599, 0, 0.0029], ["S", "4i", 0.0334, 0, 0.3257], ["S", "4i", 0.4551, 0, 0.6643], ["S", "8j", 0.2067, 0.2446, 0.1669]], "relaxed_in": "r²SCAN", "starting_structure": "a calculated one from the Materials Project", "slab": {"atoms": 52, "thickness_A": 11.4, "surface_cell": {"a": 6.83, "b": 11.78, "gamma": 90.0}}}, "values": {"surface_energy_J_per_m2": 0.31, "work_function_eV": 5.18, "tensile_surface_stress_averaged_over_directions_N_per_m": -0.7, "outer_atoms_move_out_from_slab_middle_A": {"Ni": -0.69}, "moment_within_spheres_of_topmost_atoms_μB": {"Ni": 0.02}, "their_moment_within_spheres_in_the_crystal_μB": {"Ni": 0.98}}, "ground_state": {"method": "r²SCAN", "program": "dft", "energy_above_hull_meV_per_atom": 0, "magnetic_order": "antiferromagnetic"}, "notes_on_the_results": {"notes": ["The atoms of so soft a crystal can stay where the learned potential left them, with forces under the limit, so the outer atoms' moves are unsure.", "Another cut of this face gives 0.32 J/m², as the mean of its two sides."]}, "run_times": {"this_property": ["The learned potential PET-OMat, first guess at the structure, which DFT may not use (26 atoms): 11 s on 4 vCPUs (AMD EPYC).", "The learned potential PET-OMat, screening and relaxations of candidate slabs, 4 runs: from 1.8 min (at most 96 atoms, 1 face) to 3.9 min (at most 96 atoms, 6 faces) on 16 vCPUs, summing to 11 min.", "r²SCAN relaxation in a fixed cell, 5 runs (spin-polarised, cell with vacuum): from 85 s (26 atoms, 36 k-points, 6 steps) to 8.4 min (78 atoms, 18 k-points, 6 steps) on 16 vCPUs (AMD EPYC), summing to 25 min.", "r²SCAN single point, 7 runs (spin-polarised): from 1.7 min (26 atoms, 81 k-points, cell with vacuum) to 4.3 min (52 atoms, 40 k-points, cell with vacuum) on 16 vCPUs (AMD EPYC), summing to 21 min.", "r²SCAN single point (78 atoms, 32 k-points, spin-polarised, cell with vacuum): 5.8 min on 32 vCPUs (AMD EPYC).", "Together these used 18 vCPU-hours.", "These runs were for 5 cuts of its faces together."]}}